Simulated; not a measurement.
{"material": "amorphous SiO₂/largely crystalline HfO₂ with an oxide layer of Ti, at 3.6×10¹⁴ cations/cm²", "family": "thinner and thicker dipole layers between amorphous silica and largely crystalline hafnia", "design": {"dopant": "Ti", "codopant": null, "share": 50, "cations": 4}, "added_cations_1e14_per_cm2": {"Ti": 3.63}, "method": "Learned potentials made this structure. NEP89 quenched the two films, and PET-MAD relaxed them, and then, with every mass set to 25 u, melted the middle of the stack at 5000 K, held it at 3200 K for 4.5 ps, cooled it to 1400 K in 9 ps and then to 100 K, and relaxed it. r²SCAN at 500 eV (PAW, Γ point, dipole correction) then relaxed it for up to 12 steps, towards 0.12 eV/Å. Atoms tagged 0 stayed where the potentials put them, and those tagged 2 moved as one body. The undoped stacks' and crystalline oxides' values were calculated beforehand in the DFT code, with the same PAW files. A threshold shift is the vacuum step of a blank, which is the same stack with a layer of HfO₂, less this stack's. The blank's layer has as many cations as this one. What HSE06 adds to the blank is taken from a blank with eight. No cell was tested for whether bonds still join the silica to the hafnia.", "check_against_measurements": "At this dose the method failed its check. With La, Al and Y, mean shifts from the blank were 0.165 V off, where predicting no shift gives 0.166, though the three came out in the measured order. From the stack with no layer, which wasn't the check's zero, they were 0.05 V off. The measured values were interpolated or scaled from other doses, and the other elements and quantities are unchecked at this one. Measured with Ti alone, in other stacks: about +0.25 V for 1 nm of its oxide (Maeng et al., Applied Physics Letters 96, 082905, 2010).", "limits": "There is no silicon channel, gate metal or fixed charge, and the layer was put at the interface by hand. The potentials have no explicit long-range electrostatics. PET-MAD's energies favour large dipoles more than r²SCAN's do, so it probably exaggerates differences between layers. The slab's free faces can set its gap. The melt's height is fixed by an assumed volume for each oxide, which the added thickness mostly repeats.", "note": "This is one small glass. Its step scatters from glass to glass by 0.6 to 1.2 V, depending on the layer, so only the mean of many is a prediction. A state's shares are as the DFT code divides it among the atoms, and another division would give other shares.", "zero_of_the_shifts": "The blank only adds HfO₂ to HfO₂, which should shift nothing, yet its vacuum step lies 0.21 ± 0.05 V from that of the stack with no layer, for an unknown cause. So the zero of these shifts is unsure by about that much, and those from the blank were mostly more negative than the measured ones. This layer's mean shift is negative from the blank and positive from the stack with no layer, so the calculation doesn't show which way it moves a threshold.", "threshold_shift_of_all_cells_V": {"mean": -0.083, "standard_error": 0.065, "cells": 126, "mean_from_the_stack_with_no_layer": 0.122}, "r2SCAN": {"vacuum_step_hafnia_less_silica_eV": 0.138, "slab_gap_eV": 3.144, "highest_filled_state_shares": {"O": 0.95, "Si": 0.0, "Hf": 0.04, "Ti": 0.0}, "lowest_empty_state_shares": {"O": 0.53, "Si": 0.46, "Hf": 0.0, "Ti": 0.01}, "threshold_shift_V": -1.31, "largest_force_left_eV_per_angstrom": 0.095, "dopants": {"Ti": {"effective_coordination_number": 4.25, "oxygen_bond_angstrom": 1.844, "share_of_its_oxygens_on_Si": 0.33, "share_of_its_oxygens_on_Hf": 0.53}}, "Si_O_Si_bridges": 43, "oxygens_on_one_Si": 9, "O_O_bonds": 0}, "structure_from_the_learned_potentials": {"cell_angstrom": [10.5, 10.5, 28.0], "elements": "O Si O Si O O O Si O O Si Si O O Si Si O Si O Si O O O O O O Si O O Si Si O Si O O O O O O O O O Si O Si Si Si Si O O O O O O O O Si Si O O O O Si Si O O Si O O O O Si O O Hf O Hf O O O O O O O Hf Hf O Hf O O O O O O O O O O O Hf O Hf O O O Hf Hf O Hf O Hf O O O O Hf O O O O O Hf Hf Hf O Hf O Hf O O O O O Hf Hf O Hf Hf Hf O Hf O Hf O O O O O O Ti O O Ti Ti Ti O", "tags": "100110101110011100010110001110011100100000011001011110001000101100111110121121111111111222122111222222212111222122212121222111112221211222211122111111111111", "positions_angstrom": [[5.617, 1.087, 11.987], [8.084, 5.656, 6.674], [2.458, 1.23, 7.87], [9.619, 10.323, 12.732], [4.054, 6.292, 10.044], [4.621, 7.228, 5.579], [2.415, 3.019, 9.942], [8.967, 0.831, 7.258], [3.74, 7.386, 12.565], [3.29, 7.753, 17.205], [2.936, 3.52, 11.42], [7.81, 8.662, 6.875], [7.625, 8.585, 8.508], [8.498, 7.035, 10.682], [3.115, 6.528, 11.378], [6.574, 9.124, 9.623], [8.011, 5.58, 8.302], [2.859, 3.557, 5.841], [8.404, 7.239, 6.347], [9.541, 5.017, 14.292], [5.014, 1.647, 7.317], [10.267, 6.437, 14.115], [10.46, 1.017, 13.314], [6.356, 9.006, 6.243], [0.539, 3.223, 8.039], [4.599, 8.04, 8.042], [5.807, 2.485, 11.228], [9.11, 4.502, 10.37], [6.096, 7.872, 10.543], [5.016, 5.669, 5.993], [3.93, 6.607, 8.468], [7.358, 10.081, 10.675], [1.252, 7.333, 9.312], [2.589, 5.053, 11.771], [9.648, 1.973, 6.31], [4.716, 5.544, 7.571], [10.09, 10.276, 11.109], [10.43, 6.488, 9.026], [6.643, 5.344, 5.909], [5.637, 10.237, 8.832], [2.336, 6.854, 8.226], [2.965, 3.714, 7.452], [6.07, 1.26, 8.464], [7.308, 2.894, 11.671], [7.032, 6.883, 11.491], [10.417, 3.417, 6.52], [4.815, 8.59, 6.513], [10.116, 7.987, 14.596], [9.85, 0.458, 8.553], [8.092, 0.283, 12.956], [8.642, 8.102, 15.362], [2.159, 2.619, 12.473], [1.773, 7.287, 10.819], [3.967, 4.629, 5.246], [7.546, 1.38, 7.816], [0.984, 8.976, 9.118], [6.744, 10.452, 12.158], [3.644, 0.997, 6.728], [3.87, 9.921, 6.298], [9.304, 4.615, 6.289], [4.542, 3.404, 11.548], [1.226, 3.705, 5.537], [8.996, 5.92, 9.573], [8.006, 4.328, 11.566], [8.76, 9.914, 6.47], [3.258, 1.998, 5.481], [10.424, 10.004, 9.638], [6.743, 5.304, 11.183], [5.875, 2.313, 9.63], [8.726, 4.653, 12.939], [9.92, 8.844, 13.203], [2.073, 2.758, 8.405], [8.442, 5.051, 15.503], [3.316, 9.06, 20.932], [6.877, 6.656, 15.147], [3.171, 2.362, 17.164], [1.564, 7.946, 21.218], [1.548, 7.584, 19.062], [8.497, 7.675, 19.125], [3.095, 4.798, 17.076], [8.618, 2.465, 19.05], [1.558, 2.419, 19.112], [5.087, 10.352, 18.853], [0.112, 4.732, 17.219], [3.384, 1.013, 18.641], [3.338, 6.253, 18.569], [5.069, 2.403, 18.986], [10.315, 0.033, 22.32], [8.563, 4.131, 22.747], [5.062, 4.13, 22.754], [10.209, 10.036, 17.082], [8.566, 1.325, 22.696], [1.567, 9.385, 22.744], [5.098, 7.653, 19.064], [6.924, 2.702, 17.12], [10.268, 7.526, 17.299], [10.314, 9.06, 20.931], [8.563, 9.382, 22.746], [5.064, 6.573, 22.697], [3.316, 5.28, 22.323], [10.311, 1.283, 20.736], [3.316, 0.03, 22.323], [1.561, 6.574, 22.689], [8.448, 5.135, 18.524], [1.56, 1.326, 22.693], [10.332, 0.962, 18.578], [10.374, 6.168, 18.682], [10.354, 2.311, 17.103], [6.815, 0.031, 22.323], [3.317, 3.811, 20.932], [8.563, 2.695, 21.221], [5.284, 8.082, 15.222], [6.81, 3.812, 20.933], [3.316, 1.284, 20.741], [5.065, 9.381, 22.75], [8.798, 3.579, 17.26], [6.809, 6.534, 20.741], [6.845, 7.449, 17.11], [6.812, 9.062, 20.931], [8.523, 10.447, 18.872], [10.314, 6.533, 20.736], [8.563, 7.946, 21.22], [6.813, 5.28, 22.325], [1.412, 8.769, 17.241], [5.168, 5.117, 18.537], [8.556, 8.909, 17.432], [6.823, 10.072, 17.05], [5.108, 8.893, 17.356], [1.567, 4.132, 22.746], [3.316, 6.534, 20.739], [5.068, 1.324, 22.699], [3.653, 10.318, 16.794], [8.566, 6.572, 22.69], [4.972, 3.651, 16.907], [6.78, 6.261, 18.735], [10.315, 3.809, 20.931], [5.064, 7.944, 21.222], [1.566, 2.695, 21.219], [10.315, 5.28, 22.32], [0.988, 8.499, 15.267], [6.805, 1.113, 18.552], [7.021, 6.95, 13.102], [5.063, 2.693, 21.223], [6.813, 1.286, 20.739], [5.935, 9.26, 12.808], [4.848, 2.358, 15.286], [0.113, 3.834, 14.477], [1.902, 1.674, 15.116], [1.66, 5.05, 19.066], [3.602, 1.117, 15.417], [5.777, 5.173, 15.817], [1.663, 10.364, 18.612], [4.483, 8.71, 13.702], [1.638, 3.728, 17.698], [0.986, 2.379, 13.832], [3.72, 10.248, 14.1]]}, "structure_after_r2SCAN": {"cell_angstrom": [10.5, 10.5, 28.0], "elements": "O Si O Si O O O Si O O Si Si O O Si Si O Si O Si O O O O O O Si O O Si Si O Si O O O O O O O O O Si O Si Si Si Si O O O O O O O O Si Si O O O O Si Si O O Si O O O O Si O O Hf O Hf O O O O O O O Hf Hf O Hf O O O O O O O O O O O Hf O Hf O O O Hf Hf O Hf O Hf O O O O Hf O O O O O Hf Hf Hf O Hf O Hf O O O O O Hf Hf O Hf Hf Hf O Hf O Hf O O O O O O Ti O O Ti Ti Ti O", "tags": "100110101110011100010110001110011100100000011001011110001000101100111110121121111111111222122111222222212111222122212121222111112221211222211122111111111111", "positions_angstrom": [[5.698, 1.079, 12.039], [8.084, 5.656, 6.674], [2.458, 1.23, 7.87], [9.722, 10.298, 12.764], [4.071, 6.27, 10.033], [4.621, 7.228, 5.579], [2.445, 2.983, 9.935], [8.967, 0.831, 7.258], [3.82, 7.272, 12.576], [3.553, 7.569, 17.202], [2.998, 3.477, 11.406], [7.81, 8.662, 6.875], [7.625, 8.585, 8.508], [8.529, 7.037, 10.673], [3.136, 6.481, 11.377], [6.583, 9.126, 9.634], [8.011, 5.58, 8.302], [2.859, 3.557, 5.841], [8.404, 7.239, 6.347], [9.736, 4.958, 14.255], [5.014, 1.647, 7.317], [10.445, 6.379, 14.011], [10.525, 1.009, 13.37], [6.356, 9.006, 6.243], [0.539, 3.223, 8.039], [4.599, 8.04, 8.042], [5.87, 2.464, 11.251], [9.152, 4.494, 10.349], [6.129, 7.849, 10.533], [5.016, 5.669, 5.993], [3.93, 6.607, 8.468], [7.381, 10.083, 10.671], [1.255, 7.334, 9.324], [2.591, 4.999, 11.731], [9.648, 1.973, 6.31], [4.716, 5.544, 7.571], [10.154, 10.321, 11.125], [10.43, 6.488, 9.026], [6.643, 5.344, 5.909], [5.637, 10.237, 8.832], [2.336, 6.854, 8.226], [2.965, 3.714, 7.452], [6.07, 1.26, 8.464], [7.372, 2.881, 11.666], [7.078, 6.874, 11.502], [10.417, 3.417, 6.52], [4.815, 8.59, 6.513], [10.335, 7.912, 14.567], [9.85, 0.458, 8.553], [8.175, 0.194, 12.974], [8.883, 8.003, 15.36], [2.3, 2.509, 12.455], [1.815, 7.28, 10.817], [3.967, 4.629, 5.246], [7.546, 1.38, 7.816], [0.984, 8.976, 9.118], [6.809, 10.419, 12.183], [3.644, 0.997, 6.728], [3.87, 9.921, 6.298], [9.304, 4.615, 6.289], [4.606, 3.403, 11.528], [1.226, 3.705, 5.537], [9.004, 5.915, 9.574], [8.085, 4.308, 11.58], [8.76, 9.914, 6.47], [3.258, 1.998, 5.481], [10.448, 10.027, 9.65], [6.821, 5.287, 11.202], [5.905, 2.288, 9.649], [8.87, 4.583, 12.927], [10.117, 8.834, 13.21], [2.073, 2.758, 8.405], [8.68, 4.982, 15.496], [3.592, 8.858, 20.933], [7.073, 6.517, 15.165], [3.444, 2.185, 17.166], [1.839, 7.744, 21.218], [1.815, 7.398, 19.047], [8.769, 7.483, 19.112], [3.36, 4.623, 17.089], [8.895, 2.284, 19.034], [1.822, 2.231, 19.101], [5.345, 10.17, 18.861], [0.368, 4.565, 17.228], [3.643, 0.828, 18.652], [3.602, 6.079, 18.574], [5.334, 2.222, 18.966], [10.59, -0.169, 22.321], [8.839, 3.929, 22.747], [5.338, 3.928, 22.754], [10.474, 9.87, 17.092], [8.841, 1.123, 22.696], [1.842, 9.183, 22.745], [5.366, 7.468, 19.061], [7.182, 2.539, 17.121], [10.531, 7.354, 17.286], [10.589, 8.859, 20.932], [8.838, 9.181, 22.747], [5.339, 6.371, 22.697], [3.591, 5.078, 22.323], [10.587, 1.081, 20.736], [3.592, -0.172, 22.324], [1.837, 6.373, 22.69], [8.699, 4.958, 18.507], [1.836, 1.124, 22.693], [10.595, 0.795, 18.574], [10.62, 6.005, 18.678], [10.595, 2.136, 17.083], [7.09, -0.171, 22.323], [3.592, 3.609, 20.932], [8.838, 2.493, 21.221], [5.493, 7.972, 15.226], [7.086, 3.61, 20.934], [3.591, 1.082, 20.741], [5.34, 9.18, 22.75], [9.052, 3.406, 17.255], [7.084, 6.332, 20.741], [7.095, 7.283, 17.102], [7.087, 8.86, 20.931], [8.787, 10.268, 18.87], [10.589, 6.331, 20.737], [8.838, 7.744, 21.221], [7.088, 5.078, 22.325], [1.671, 8.594, 17.238], [5.446, 4.935, 18.519], [8.819, 8.746, 17.435], [7.078, 9.908, 17.057], [5.359, 8.73, 17.364], [1.842, 3.931, 22.747], [3.591, 6.332, 20.739], [5.343, 1.122, 22.699], [3.901, 10.153, 16.8], [8.841, 6.37, 22.691], [5.236, 3.465, 16.935], [7.044, 6.091, 18.74], [10.591, 3.607, 20.932], [5.34, 7.742, 21.222], [1.841, 2.493, 21.22], [10.591, 5.079, 22.32], [1.223, 8.369, 15.246], [7.074, 0.93, 18.553], [7.119, 6.914, 13.109], [5.339, 2.492, 21.224], [7.088, 1.084, 20.739], [6.009, 9.196, 12.777], [5.106, 2.141, 15.293], [0.336, 3.8, 14.44], [2.12, 1.626, 15.117], [1.921, 4.875, 19.073], [3.805, 0.976, 15.444], [6.009, 5.009, 15.804], [1.93, 10.181, 18.604], [4.619, 8.564, 13.736], [1.895, 3.571, 17.712], [1.163, 2.3, 13.85], [3.831, 10.077, 14.131]]}, "run_times": ["melt and quench of 2 cells with the learned potential PET-MAD, 64 runs (156 atoms): 2,020 to 5,730 s each on 4 vCPUs (AMD EPYC, Intel Xeon).", "r²SCAN relaxation, 128 runs (156 atoms): 102 to 724 s each on 16 vCPUs (AMD EPYC, Intel Xeon).", "HSE06 single point, 4 runs (156 atoms): 364 to 575 s each on 16 vCPUs (AMD EPYC)."]}